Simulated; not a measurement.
{"material": "amorphous Hf₀.₉P₀.₁O₂.₀₅ on GaN", "family": "amorphous insulators on GaN and silicon carbide", "design": {"channel": "GaN", "host": "Hf", "guest": "P", "share": 0.1, "nitrogen": 0}, "what": "one cell of amorphous Hf₀.₉P₀.₁O₂.₀₅", "formula": "Hf32O74P4", "method": "Quenched from the melt with the learned potential PET-MAD, which also gave the vibrations, and relaxed with its cell in r²SCAN (our DFT code). The gap with vibrations is from one snapshot, so its difference from the gap at rest is noisy. A gap is at Γ. It passes over one filled level for every 20 anions, and up to as many empty ones that are spread over fewer than ten atoms. The optical permittivity is from r²SCAN in VASP.", "check_against_measurements": {"summary": "Barriers for holes were compared with 18 photoemission values from three groups, mostly of simple oxides on GaN. A change of insulator within one group's values was 0.63 eV off, against 1.03 eV for predicting no change, but among the metal oxides alone it was hardly better than predicting no change. Barriers for electrons failed the same check (1.6 eV off, no better than no change), and oxynitrides, the interface's own dipole and the other properties are unchecked.", "properties": {"barrier for holes": {"bar": "missed, with an error in a change of 0.63 eV, where 0.5 was allowed and predicting no change gives 1.03", "least_change_taken_as_resolved": "0.65 eV"}}, "failed": {"barrier for electrons": "an error in a change of 1.63 eV, against a bar of 0.50 and 1.60 for predicting no change"}}, "known_limit": "Against 12 measured cases on GaN and SiC, ten of this method's conduction edges were within about 0.8 eV, as often high as low. MgO's was about 3 eV too low, and that of an oxide of Al and Ti 1.5 eV too high. So a change in the barrier for electrons between insulators was no better than predicting none.", "caveats": ["By our own rule, a cell is partly crystallised if its cations' strongest Bragg peak is over half a perfect crystal's. Glassy ones have 0.15 to 0.4 of it, and some lie between.", "The hybrid's gaps of these glasses can miss those of real films by about 2 eV either way. Silica's is 9.9 eV against a measured 8.9 (Afanas'ev and Stesmans, 2000), and MgO's barriers on GaN are 2.3 eV for holes and 0.1 for electrons, against a measured 1.2 and 2.8 (Supardan and colleagues, 2019)."], "quench_ps": 14.4, "partly_crystallised": false, "density_g_cm3": 7.785, "optical_permittivity_zz": 3.699, "gap_ev": {"r2scan": 4.635, "hse06": 5.742, "dielectric_dependent_pbe0": 6.705, "dielectric_dependent_pbe0_with_vibrations": 6.646}, "cations": {"Hf": {"anions_around": 6.375, "median_bond_angstrom": 2.109}, "P": {"anions_around": 4.0, "median_bond_angstrom": 1.54}}, "largest_force_left_ev_angstrom": 0.02, "structure_from_learned_potential": {"lattice_angstrom": [[11.493, 0.0, 0.0], [0.0, 11.493, 0.0], [0.0, 0.0, 11.493]], "sites_fractional": [["P", 0.5964, 0.4358, 0.9029], ["O", 0.341, 0.3705, 0.1087], ["O", 0.2216, 0.4308, 0.4123], ["Hf", 0.5212, 0.718, 0.9453], ["Hf", 0.9972, 0.9005, 0.5224], ["P", 0.4223, 0.7718, 0.7186], ["O", 0.0455, 0.4184, 0.9784], ["Hf", 0.8329, 0.4666, 0.5253], ["Hf", 0.1979, 0.3057, 0.2758], ["O", 0.0838, 0.5508, 0.7775], ["Hf", 0.0409, 0.5047, 0.3279], ["O", 0.9962, 0.7868, 0.6426], ["O", 0.2356, 0.7149, 0.1626], ["Hf", 0.2131, 0.3501, 0.9562], ["Hf", 0.2392, 0.0523, 0.3785], ["Hf", 0.2316, 0.3327, 0.5646], ["O", 0.1568, 0.9945, 0.9016], ["O", 0.5948, 1.0, 0.2961], ["Hf", 0.3194, 0.6021, 0.4616], ["O", 0.0137, 0.4764, 0.5055], ["O", 0.3295, 0.1787, 0.2689], ["O", 0.1429, 0.9048, 0.4108], ["O", 0.5085, 0.8218, 0.1829], ["Hf", 0.0211, 0.6211, 0.6215], ["O", 0.1962, 0.6376, 0.6088], ["O", 0.9062, 0.6778, 0.9099], ["Hf", 0.9468, 0.1717, 0.5749], ["O", 0.8704, 0.3352, 0.8588], ["O", 0.0913, 0.2562, 0.6476], ["O", 0.5513, 0.1773, 0.0698], ["O", 0.1927, 0.2127, 0.4403], ["O", 0.8378, 0.507, 0.0383], ["O", 0.5902, 0.5679, 0.8914], ["O", 0.7049, 0.6104, 0.1976], ["P", 0.6021, 0.101, 0.9718], ["Hf", 0.5157, 0.1642, 0.5278], ["O", 0.461, 0.6253, 0.089], ["O", 0.4767, 0.3309, 0.4398], ["O", 0.3355, 0.4814, 0.6016], ["O", 0.3456, 0.8797, 0.7419], ["Hf", 0.0943, 0.7803, 0.2787], ["O", 0.2626, 0.3609, 0.7766], ["O", 0.6668, 0.4267, 0.4975], ["O", 0.1435, 0.9054, 0.1545], ["O", 0.6448, 0.9898, 0.0274], ["Hf", 0.8141, 0.6833, 0.0525], ["O", 0.2895, 0.1042, 0.7518], ["O", 0.3189, 0.0302, 0.0663], ["O", 0.8057, 0.0344, 0.2482], ["O", 0.6695, 0.7677, 0.0135], ["Hf", 0.2984, 0.552, 0.1234], ["O", 0.5781, 0.2038, 0.6923], ["O", 0.9772, 0.6475, 0.2335], ["Hf", 0.3347, 0.9885, 0.8823], ["O", 0.9618, 0.1108, 0.0684], ["O", 0.4194, 0.7346, 0.5933], ["Hf", 0.7341, 0.0539, 0.4122], ["O", 0.1585, 0.4712, 0.1981], ["O", 0.8317, 0.3044, 0.608], ["O", 0.1543, 0.6511, 0.3821], ["O", 0.5134, 0.552, 0.4323], ["O", 0.3875, 0.0418, 0.4775], ["O", 0.6776, 0.3975, 0.8057], ["Hf", 0.3341, 0.8585, 0.1395], ["O", 0.8791, 0.5275, 0.6935], ["O", 0.5965, 0.9938, 0.5175], ["O", 0.0976, 0.1029, 0.2609], ["O", 0.0753, 0.0374, 0.6057], ["O", 0.176, 0.2332, 0.101], ["Hf", 0.9482, 0.2759, 0.9939], ["Hf", 0.8194, 0.6911, 0.3328], ["Hf", 0.383, 0.2018, 0.1069], ["Hf", 0.9314, 0.5141, 0.8644], ["O", 0.5015, 0.0766, 0.8817], ["O", 0.3908, 0.8411, 0.971], ["Hf", 0.5208, 0.6546, 0.2643], ["P", 0.5625, 0.4273, 0.4147], ["O", 0.9423, 0.8191, 0.3731], ["Hf", 0.9311, 0.1663, 0.2474], ["O", 0.3724, 0.2442, 0.609], ["Hf", 0.2607, 0.544, 0.7536], ["O", 0.6029, 0.4207, 0.2853], ["O", 0.8826, 0.1795, 0.4108], ["O", 0.8968, 0.1331, 0.7378], ["Hf", 0.6791, 0.9006, 0.1775], ["O", 0.3749, 0.6701, 0.8009], ["O", 0.3701, 0.5565, 0.2824], ["Hf", 0.4147, 0.2415, 0.7785], ["O", 0.4783, 0.3795, 0.8742], ["O", 0.5409, 0.7923, 0.778], ["O", 0.6613, 0.7794, 0.3416], ["O", 0.0257, 0.3243, 0.2932], ["O", 0.6317, 0.4034, 0.028], ["O", 0.829, 0.8076, 0.1736], ["O", 0.4162, 0.7444, 0.3791], ["Hf", 0.4881, 0.9078, 0.4001], ["O", 0.2611, 0.5203, 0.9449], ["O", 0.8525, 0.6425, 0.4983], ["O", 0.3479, 0.9465, 0.288], ["Hf", 0.7417, 0.4344, 0.1702], ["Hf", 0.1169, 0.1115, 0.7625], ["Hf", 0.7547, 0.2433, 0.7557], ["O", 0.3312, 0.2113, 0.9365], ["O", 0.8489, 0.488, 0.3315], ["O", 0.8456, 0.291, 0.1458], ["O", 0.8587, 0.004, 0.5326], ["O", 0.0878, 0.216, 0.8979], ["O", 0.7002, 0.163, 0.9095], ["O", 0.6565, 0.1984, 0.4381], ["Hf", 0.1268, 0.0589, 0.0739]]}, "structure_after_r2scan": {"lattice_angstrom": [[11.246, -0.435, 0.069], [-0.435, 11.718, 0.059], [0.069, 0.059, 11.379]], "sites_fractional": [["P", 0.5899, 0.4688, 0.8925], ["O", 0.3301, 0.3812, 0.1213], ["O", 0.2259, 0.4278, 0.403], ["Hf", 0.521, 0.7441, 0.9629], ["Hf", 0.9803, 0.8885, 0.5218], ["P", 0.449, 0.806, 0.7289], ["O", 0.0329, 0.3956, 0.9761], ["Hf", 0.8473, 0.4473, 0.5469], ["Hf", 0.1961, 0.3069, 0.2702], ["O", 0.0993, 0.5481, 0.7602], ["Hf", 0.0305, 0.4951, 0.3268], ["O", 0.9958, 0.7628, 0.626], ["O", 0.2439, 0.7225, 0.1722], ["Hf", 0.2026, 0.3498, 0.9582], ["Hf", 0.2333, 0.0585, 0.3719], ["Hf", 0.2016, 0.3337, 0.5599], ["O", 0.168, 0.9943, 0.908], ["O", 0.5948, 0.9412, 0.333], ["Hf", 0.3234, 0.5874, 0.452], ["O", 0.0317, 0.4388, 0.5189], ["O", 0.3308, 0.1865, 0.2687], ["O", 0.1337, 0.9108, 0.4214], ["O", 0.5108, 0.813, 0.1595], ["Hf", 0.0564, 0.6172, 0.5939], ["O", 0.2348, 0.6546, 0.6091], ["O", 0.9198, 0.6681, 0.9013], ["Hf", 0.9211, 0.1426, 0.5955], ["O", 0.8731, 0.3356, 0.8341], ["O", 0.0745, 0.2319, 0.6542], ["O", 0.5673, 0.1899, 0.1008], ["O", 0.1815, 0.2109, 0.437], ["O", 0.8248, 0.4954, 0.0128], ["O", 0.6276, 0.5997, 0.9054], ["O", 0.6945, 0.5928, 0.1699], ["P", 0.6214, 0.1137, 0.0071], ["Hf", 0.4977, 0.1725, 0.5289], ["O", 0.4591, 0.619, 0.077], ["O", 0.4811, 0.3379, 0.4556], ["O", 0.3301, 0.4768, 0.5999], ["O", 0.3616, 0.8992, 0.7474], ["Hf", 0.1015, 0.7771, 0.2884], ["O", 0.2429, 0.3658, 0.7776], ["O", 0.6848, 0.4399, 0.4792], ["O", 0.1486, 0.9094, 0.165], ["O", 0.6655, 0.0108, 0.066], ["Hf", 0.7923, 0.6709, 0.018], ["O", 0.3079, 0.1169, 0.7642], ["O", 0.3281, 0.0474, 0.0724], ["O", 0.8032, 0.0163, 0.2624], ["O", 0.6806, 0.7981, 0.0101], ["Hf", 0.2876, 0.5604, 0.1197], ["O", 0.5569, 0.2254, 0.6944], ["O", 0.9999, 0.6446, 0.227], ["Hf", 0.3542, 0.0031, 0.891], ["O", 0.9532, 0.1011, 0.0733], ["O", 0.4673, 0.791, 0.5984], ["Hf", 0.714, 0.0468, 0.4226], ["O", 0.1456, 0.4703, 0.1938], ["O", 0.8155, 0.2859, 0.6063], ["O", 0.1476, 0.6422, 0.4046], ["O", 0.5223, 0.5484, 0.4185], ["O", 0.3645, 0.0483, 0.4919], ["O", 0.6728, 0.4133, 0.8064], ["Hf", 0.3368, 0.8749, 0.1469], ["O", 0.8866, 0.5316, 0.6873], ["O", 0.5768, 0.013, 0.5457], ["O", 0.0899, 0.1035, 0.2592], ["O", 0.0475, 0.0162, 0.6356], ["O", 0.1828, 0.2259, 0.0958], ["Hf", 0.9204, 0.2491, 0.9757], ["Hf", 0.8302, 0.6634, 0.3008], ["Hf", 0.3931, 0.2243, 0.1071], ["Hf", 0.9427, 0.5076, 0.8594], ["O", 0.5257, 0.0813, 0.9145], ["O", 0.3841, 0.8521, 0.9748], ["Hf", 0.5238, 0.656, 0.2535], ["P", 0.5706, 0.4283, 0.4068], ["O", 0.938, 0.8031, 0.3692], ["Hf", 0.9234, 0.164, 0.2511], ["O", 0.3442, 0.2514, 0.6033], ["Hf", 0.2799, 0.5509, 0.7542], ["O", 0.5965, 0.4048, 0.2764], ["O", 0.8754, 0.165, 0.4217], ["O", 0.8331, 0.1171, 0.7444], ["Hf", 0.6992, 0.8829, 0.1873], ["O", 0.3983, 0.6907, 0.7934], ["O", 0.3659, 0.5592, 0.2758], ["Hf", 0.4017, 0.2851, 0.7647], ["O", 0.4648, 0.452, 0.8326], ["O", 0.5612, 0.8321, 0.8009], ["O", 0.6781, 0.747, 0.3189], ["O", 0.0197, 0.3164, 0.295], ["O", 0.5907, 0.4099, 0.0135], ["O", 0.8415, 0.7795, 0.154], ["O", 0.421, 0.7373, 0.3859], ["Hf", 0.4614, 0.9029, 0.4481], ["O", 0.253, 0.5219, 0.9445], ["O", 0.9095, 0.5938, 0.4541], ["O", 0.3494, 0.9413, 0.3059], ["Hf", 0.7341, 0.4196, 0.1507], ["Hf", 0.1326, 0.1023, 0.7658], ["Hf", 0.7309, 0.2479, 0.7602], ["O", 0.3556, 0.247, 0.9348], ["O", 0.8503, 0.4765, 0.2786], ["O", 0.8385, 0.2784, 0.1367], ["O", 0.8382, 0.9814, 0.5361], ["O", 0.0789, 0.1975, 0.8984], ["O", 0.7238, 0.1857, 0.9416], ["O", 0.6324, 0.1873, 0.4144], ["Hf", 0.121, 0.0579, 0.0745]]}, "run_times": ["r²SCAN and HSE06 on the channel's crystal in our DFT code (4 atoms): 11 s on 16 vCPUs (Intel Xeon).", "melt, quench and vibrations of the glass with PET-MAD, 6 runs (110 atoms): 2,249 to 2,726 s each on 4 vCPUs (AMD EPYC).", "r²SCAN relaxation of the glass in our DFT code, 6 runs (110 atoms): 255 to 842 s each on 16 vCPUs (AMD EPYC).", "levels of the glass in our DFT code, once with HSE06 and twice with dielectric-dependent PBE0, 6 runs (110 atoms): 584 to 987 s each on 16 vCPUs (AMD EPYC, Intel Xeon).", "melt and quench of the insulator on the channel with PET-MAD, 10 runs (287 atoms): 633 to 1,623 s each on 16 vCPUs (AMD EPYC, Intel Xeon).", "r²SCAN relaxation of the stack in our DFT code, 10 runs (377 atoms): 579 to 1,246 s each on 16 vCPUs (AMD EPYC)."]}